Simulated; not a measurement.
{"series": "on hydroxylated monoclinic HfO₂(-111), with 2.3 terminal OH, 2.3 bridging OH and 2.3 H₂O per nm²: a precursor of Si binds at O–H and loses Cl as HCl", "what_changes": "the rest of the precursor", "about": "These values are gathered from the members' own records, and the series may have further members that aren't given here. A pair of members is compared in the methods that have both. The methods disagree on it if two put it in opposite orders, each by more than any stated margin, and it's otherwise too close to tell if one is within that margin. Signs are counted likewise. A percentage is null where the mean size is within the margin. Agreement between methods doesn't show that they're right.", "quantities": [{"quantity": "the largest rise on the whole way from the reactants to the products, any desorption included, in eV", "methods_and_checks": ["Plane-wave PAW DFT on slabs in VASP 6.6.1, with no zero-point terms. A learned potential proposed the structures, r²SCAN+rVV10 converged them, and any other method is a single point on those. This sort of step missed our check against measurements. Against 4 measured apparent activation energies, of silanes with silica's OH and of water with Al–CH₃, with zero-point terms added, r²SCAN+rVV10 was off by 0.27 eV on average (31% of their mean size), and too low in 2. On the same structures the error was 0.26 eV (30%) in HSE06-D3(BJ), 0.28 eV (33%) in rev-vdW-DF2, 0.48 eV (56%) in RPBE. Of 5 differences over 0.3 eV between those cases, r²SCAN+rVV10 had the right sign in 3, and was off by 0.45 eV (55%) on average. One reference was measured in supercritical CO₂, and one is our slope through two measured rates. No barrier of a metal precursor, or on a nitride, was checked. As a rough test of energies, one molecule's ligand exchanges in r²SCAN+rVV10 released this share of a whole cycle's measured heat, which includes the film's condensation: 72% for Al₂O₃. These checks, and any counts of repeated searches, are from calculations in our DFT code, another code. On our DFT code's structures for 81 cases, VASP's barriers and energies differed from that code's by a mean 0.016 eV in r²SCAN+rVV10 (1.4% of their mean size), by 0.009 eV or less in HSE06-D3(BJ) and RPBE (under 1%), and by 0.031 eV in rev-vdW-DF2 (3%). In the 38 quickest of 64 cases that were repeated whole, r²SCAN+rVV10's values differed by a median 0.013 eV (1%). But three of those searches ended with another path or site, and had values up to fourfold, or 1.5 eV, apart. RPBE has no dispersion term, so can put a state that dispersion binds, as it does a large adsorbed molecule, far too high. The methods' agreement is therefore also counted without it."], "members": [{"member": "SiCl₄", "note": "Its own record lists a doubt. Its largest rise ends at a product far above its lowest.", "r²SCAN+rVV10": 1.59, "HSE06-D3(BJ)": 1.63, "rev-vdW-DF2": 1.46, "RPBE": 0.88}, {"member": "Si₂Cl₆", "note": "Its own record lists a doubt. Its barrier is out of a deeper well, in which a ligand has passed to the surface.", "r²SCAN+rVV10": 0.85, "HSE06-D3(BJ)": 0.85, "rev-vdW-DF2": 0.71, "RPBE": 0.84}], "agreement": {"margin": 0.03, "all methods but RPBE": {"on_each_member's_sign": {"agree": 2, "disagree": 0}, "on_each_pair's_order": {"agree": 1, "disagree": 0}}, "all methods": {"on_each_member's_sign": {"agree": 2, "disagree": 0}, "on_each_pair's_order": {"agree": 1, "disagree": 0}}, "HSE06-D3(BJ) against r²SCAN+rVV10": {"on_each_member's_sign": {"agree": 2, "disagree": 0}, "on_each_pair's_order": {"agree": 1, "disagree": 0}, "mean_difference": 0.02, "mean_absolute_difference_as_percent_of_the_mean_size": 1.6, "mean_absolute_difference_in_changes_between_members_as_percent_of_their_mean_size": 5.4}, "rev-vdW-DF2 against r²SCAN+rVV10": {"on_each_member's_sign": {"agree": 2, "disagree": 0}, "on_each_pair's_order": {"agree": 1, "disagree": 0}, "mean_difference": -0.135, "mean_absolute_difference_as_percent_of_the_mean_size": 11.1, "mean_absolute_difference_in_changes_between_members_as_percent_of_their_mean_size": 1.4}, "RPBE against r²SCAN+rVV10": {"on_each_member's_sign": {"agree": 2, "disagree": 0}, "on_each_pair's_order": {"agree": 1, "disagree": 0}, "mean_difference": -0.36, "mean_absolute_difference_as_percent_of_the_mean_size": 29.5, "mean_absolute_difference_in_changes_between_members_as_percent_of_their_mean_size": 94.6}}}, {"quantity": "the adsorption energy, in eV", "methods_and_checks": ["Plane-wave PAW DFT on slabs in VASP 6.6.1, with no zero-point terms. A learned potential proposed the structures, r²SCAN+rVV10 converged them, and any other method is a single point on those. This sort of step missed our check against measurements. Against 4 measured apparent activation energies, of silanes with silica's OH and of water with Al–CH₃, with zero-point terms added, r²SCAN+rVV10 was off by 0.27 eV on average (31% of their mean size), and too low in 2. On the same structures the error was 0.26 eV (30%) in HSE06-D3(BJ), 0.28 eV (33%) in rev-vdW-DF2, 0.48 eV (56%) in RPBE. Of 5 differences over 0.3 eV between those cases, r²SCAN+rVV10 had the right sign in 3, and was off by 0.45 eV (55%) on average. One reference was measured in supercritical CO₂, and one is our slope through two measured rates. No barrier of a metal precursor, or on a nitride, was checked. As a rough test of energies, one molecule's ligand exchanges in r²SCAN+rVV10 released this share of a whole cycle's measured heat, which includes the film's condensation: 72% for Al₂O₃. These checks, and any counts of repeated searches, are from calculations in our DFT code, another code. On our DFT code's structures for 81 cases, VASP's barriers and energies differed from that code's by a mean 0.016 eV in r²SCAN+rVV10 (1.4% of their mean size), by 0.009 eV or less in HSE06-D3(BJ) and RPBE (under 1%), and by 0.031 eV in rev-vdW-DF2 (3%). In the 38 quickest of 64 cases that were repeated whole, r²SCAN+rVV10's values differed by a median 0.013 eV (1%). But three of those searches ended with another path or site, and had values up to fourfold, or 1.5 eV, apart. RPBE has no dispersion term, so can put a state that dispersion binds, as it does a large adsorbed molecule, far too high. The methods' agreement is therefore also counted without it."], "members": [{"member": "SiCl₄", "note": "Its own record lists a doubt. In its adsorbed state a bond of the surface's own has already changed. Its adsorbed state lies past the path's highest saddle, and isn't the one in which the gas first binds. Its largest rise ends at a product far above its lowest.", "r²SCAN+rVV10": -1.44, "HSE06-D3(BJ)": -1.58, "rev-vdW-DF2": -1.11, "RPBE": 0.88}, {"member": "Si₂Cl₆", "note": "Its own record lists a doubt. In its adsorbed state a bond of the surface's own has already changed. Its barrier is out of a deeper well, in which a ligand has passed to the surface.", "r²SCAN+rVV10": -0.92, "HSE06-D3(BJ)": -1.11, "rev-vdW-DF2": -0.73, "RPBE": 0.76}], "agreement": {"margin": 0.03, "all methods but RPBE": {"on_each_member's_sign": {"agree": 2, "disagree": 0}, "on_each_pair's_order": {"agree": 1, "disagree": 0}}, "all methods": {"on_each_member's_sign": {"agree": 0, "disagree": 2}, "on_each_pair's_order": {"agree": 0, "disagree": 1}}, "HSE06-D3(BJ) against r²SCAN+rVV10": {"on_each_member's_sign": {"agree": 2, "disagree": 0}, "on_each_pair's_order": {"agree": 1, "disagree": 0}, "mean_difference": -0.165, "mean_absolute_difference_as_percent_of_the_mean_size": 14.0, "mean_absolute_difference_in_changes_between_members_as_percent_of_their_mean_size": 9.6}, "rev-vdW-DF2 against r²SCAN+rVV10": {"on_each_member's_sign": {"agree": 2, "disagree": 0}, "on_each_pair's_order": {"agree": 1, "disagree": 0}, "mean_difference": 0.26, "mean_absolute_difference_as_percent_of_the_mean_size": 22.0, "mean_absolute_difference_in_changes_between_members_as_percent_of_their_mean_size": 26.9}, "RPBE against r²SCAN+rVV10": {"on_each_member's_sign": {"agree": 0, "disagree": 2}, "on_each_pair's_order": {"agree": 0, "disagree": 1}, "mean_difference": 2.0, "mean_absolute_difference_as_percent_of_the_mean_size": 169.5, "mean_absolute_difference_in_changes_between_members_as_percent_of_their_mean_size": 123.1}}}, {"quantity": "the reaction energy, in eV", "methods_and_checks": ["Plane-wave PAW DFT on slabs in VASP 6.6.1, with no zero-point terms. A learned potential proposed the structures, r²SCAN+rVV10 converged them, and any other method is a single point on those. This sort of step missed our check against measurements. Against 4 measured apparent activation energies, of silanes with silica's OH and of water with Al–CH₃, with zero-point terms added, r²SCAN+rVV10 was off by 0.27 eV on average (31% of their mean size), and too low in 2. On the same structures the error was 0.26 eV (30%) in HSE06-D3(BJ), 0.28 eV (33%) in rev-vdW-DF2, 0.48 eV (56%) in RPBE. Of 5 differences over 0.3 eV between those cases, r²SCAN+rVV10 had the right sign in 3, and was off by 0.45 eV (55%) on average. One reference was measured in supercritical CO₂, and one is our slope through two measured rates. No barrier of a metal precursor, or on a nitride, was checked. As a rough test of energies, one molecule's ligand exchanges in r²SCAN+rVV10 released this share of a whole cycle's measured heat, which includes the film's condensation: 72% for Al₂O₃. These checks, and any counts of repeated searches, are from calculations in our DFT code, another code. On our DFT code's structures for 81 cases, VASP's barriers and energies differed from that code's by a mean 0.016 eV in r²SCAN+rVV10 (1.4% of their mean size), by 0.009 eV or less in HSE06-D3(BJ) and RPBE (under 1%), and by 0.031 eV in rev-vdW-DF2 (3%). In the 38 quickest of 64 cases that were repeated whole, r²SCAN+rVV10's values differed by a median 0.013 eV (1%). But three of those searches ended with another path or site, and had values up to fourfold, or 1.5 eV, apart. RPBE has no dispersion term, so can put a state that dispersion binds, as it does a large adsorbed molecule, far too high. The methods' agreement is therefore also counted without it."], "members": [{"member": "SiCl₄", "note": "Its own record lists a doubt. In RPBE another of its products lies lower. Its largest rise ends at a product far above its lowest.", "r²SCAN+rVV10": -0.94, "HSE06-D3(BJ)": -1.11, "rev-vdW-DF2": -0.71, "RPBE": 0.62}, {"member": "Si₂Cl₆", "note": "Its own record lists a doubt. In RPBE another of its products lies lower. Its barrier is out of a deeper well, in which a ligand has passed to the surface.", "r²SCAN+rVV10": -0.92, "HSE06-D3(BJ)": -1.18, "rev-vdW-DF2": -0.74, "RPBE": 0.66}], "agreement": {"margin": 0.03, "all methods but RPBE": {"on_each_member's_sign": {"agree": 2, "disagree": 0}, "on_each_pair's_order": {"agree": 0, "disagree": 0, "too_close_to_tell": 1}}, "all methods": {"on_each_member's_sign": {"agree": 0, "disagree": 2}, "on_each_pair's_order": {"agree": 0, "disagree": 1}}, "HSE06-D3(BJ) against r²SCAN+rVV10": {"on_each_member's_sign": {"agree": 2, "disagree": 0}, "on_each_pair's_order": {"agree": 0, "disagree": 0, "too_close_to_tell": 1}, "mean_difference": -0.215, "mean_absolute_difference_as_percent_of_the_mean_size": 23.1, "mean_absolute_difference_in_changes_between_members_as_percent_of_their_mean_size": null}, "rev-vdW-DF2 against r²SCAN+rVV10": {"on_each_member's_sign": {"agree": 2, "disagree": 0}, "on_each_pair's_order": {"agree": 0, "disagree": 0, "too_close_to_tell": 1}, "mean_difference": 0.205, "mean_absolute_difference_as_percent_of_the_mean_size": 22.0, "mean_absolute_difference_in_changes_between_members_as_percent_of_their_mean_size": null}, "RPBE against r²SCAN+rVV10": {"on_each_member's_sign": {"agree": 0, "disagree": 2}, "on_each_pair's_order": {"agree": 0, "disagree": 0, "too_close_to_tell": 1}, "mean_difference": 1.57, "mean_absolute_difference_as_percent_of_the_mean_size": 168.8, "mean_absolute_difference_in_changes_between_members_as_percent_of_their_mean_size": null}}}]}